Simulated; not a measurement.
{"formula": "BaAgAuBi2", "space_group": "P2_1/m", "property": "orbital make-up of the electronic states", "method": {"name": "r²SCAN+rVV10, with Löwdin's projections of the states", "program": "our DFT code", "known_error": "In our tests on 61 crystals, our DFT code and VASP agreed within 0.05 eV on a centre and 1 point on a share nine times in ten, but another choice of orbitals often changes a share by 10 to 60% of itself, and typically moves a centre by 0.1 eV, or by 0.3 for an early metal's d and 0.7 for a metal's p."}, "notes": ["Our DFT code projects the states on free atoms' orbitals, made orthogonal by Löwdin's method, and our own script averages over energy, so counts and shares are approximate.", "A shell's centre is the mean energy of the middle 80% of its filled states, over all its element's atoms, and its marks are the means around their 10% and 90% points. Its count includes its share of the bonds, so a formally empty shell has one too.", "Energies are from the Fermi level, and states are counted down to −12 eV, or −17 for Ba 5p, Bi 6s and Bi 6p. A shell may have gaps between its marks, so its centre is a mean and needn't be a level. Weight in a distant band can pull a mark far out, and the centre too.", "Densities of states are of both spins, and are converged to about 5%, except beside narrow peaks and in dips. Those at the Fermi level are averaged over about 0.1 eV, so beside a steep edge they take in its tail.", "The rest of the states lies in shells that aren't named, such as most elements' outer s, or in no orbital, as between the atoms. Most metals' empty p shells aren't projected on, so their neighbours' counts and shares take in part of that weight.", "The empty d shell of Ba is projected on for the shares, and not for the counts.", "The d shell of Ba is wide enough to take in part of the neighbours' states, so its weight at the Fermi level can be too high.", "These states are calculated without spin–orbit coupling, which would split Au 5d, Ba 5p and Bi 6p."], "structure": {"cell": {"a": 5.081, "b": 4.876, "c": 11.518, "beta": 91.23}, "sites": [["Ba", "2e", 0.2286, 0.25, 0.2391], ["Ag", "2e", 0.2506, 0.25, 0.6365], ["Au", "2e", 0.8275, 0.25, 0.0016], ["Bi", "2e", 0.3186, 0.25, 0.8788], ["Bi", "2e", 0.7475, 0.25, 0.5031]], "relaxed_in": "r²SCAN+rVV10", "starting_structure": "a calculated one, made by putting other elements into a structure from the Materials Project or the Crystallography Open Database and relaxing it with the learned potential PET-OMat"}, "values": {"filled_shells": {"Ba 5p": {"electrons_per_atom": 6.0, "centre_eV": -14.05, "lower_mark_eV": -14.2, "upper_mark_eV": -13.7}, "Ag 4d": {"electrons_per_atom": 9.8, "centre_eV": -5.06, "lower_mark_eV": -5.6, "upper_mark_eV": -4.2}, "Au 5d": {"electrons_per_atom": 9.7, "centre_eV": -4.57, "lower_mark_eV": -5.6, "upper_mark_eV": -3.2}, "Bi 6s": {"electrons_per_atom": 1.9, "centre_eV": -11.08, "lower_mark_eV": -12.0, "upper_mark_eV": -5.8}, "Bi 6p": {"electrons_per_atom": 3.9, "centre_eV": -2.75, "lower_mark_eV": -5.7, "upper_mark_eV": -0.6}}, "states_at_the_fermi_level_per_eV_per_atom": 0.37, "mean_states_per_eV_per_atom_in_ranges_from_the_fermi_level": {"−1.5 to 0 eV": 0.48, "−0.3 to 0 eV": 0.35, "0 to 0.3 eV": 0.29, "0 to 1.5 eV": 0.29}, "shares_at_the_fermi_level_percent": {"Bi 6p": 62, "Ba 5d": 16, "Au 5d": 6, "Ag 4d": 4, "Bi 6s": 3, "the rest": 9}, "states_at_the_fermi_level_per_eV_per_atom_of_its_element": {"Ba 5d": 0.29, "Ag 4d": 0.079, "Au 5d": 0.11, "Bi 6s": 0.027, "Bi 6p": 0.57}}, "ground_state": {"method": "r²SCAN+rVV10", "program": "our DFT code", "energy_above_hull_meV_per_atom": 52, "magnetic_order": "none"}, "notes_on_the_results": {"notes": ["Within 1.5 eV of the Fermi level the density of states, per eV and atom and averaged over about 0.1 eV, is highest (0.61) at the upper end of that range. Within 1.5 eV of the Fermi level it is lowest (0.17) at +0.70 eV."]}, "run_times": {"this_property": ["Our DFT code, r²SCAN+rVV10 single point with density of states, 2 runs (10 atoms, 147 k-points, 1,092-point k-mesh for the density of states): 53 to 61 s each on 16 vCPUs (AMD EPYC).", "Of these, the runs added for the analysis of the shells (methods run: r²SCAN+rVV10) used 16 vCPU-minutes.", "Of these, the runs added for the analysis of the Fermi level (methods run: r²SCAN+rVV10) used 14 vCPU-minutes.", "A calculation may also rest on runs that weren't added for it."]}}